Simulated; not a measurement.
{"series": "The residual resistivity of amorphous Ta–Si–N with Ta:Si about 2:3", "what_changes": "the share of N", "about": "These values are gathered from the members' own records, and the series may have further members that aren't given here. A pair of members is compared in the methods that have both. The methods disagree on it if two put it in opposite orders, each by more than any stated margin, and it's otherwise too close to tell if one is within that margin. Signs are counted likewise. A percentage is null where the mean size is within the margin. Agreement between methods doesn't show that they're right.", "quantities": [{"quantity": "the residual resistivity, in µΩ·cm", "methods_and_checks": ["The Kubo–Greenwood formula on plane-wave DFT in VASP, with our own extrapolation from an added scattering rate η to none, in three glasses of about 140 atoms that a learned potential quenched, with their atoms at rest after relaxations by a learned potential and then PBEsol. The cells' scatter leaves a value unsure by several per cent or more, in all the methods alike, so close members' order is unsure. We haven't tested the size of the glass's cell, or the speed of its quench. This method missed its lab check on glasses. r²SCAN (or PBEsol, for one with moments) was off by a factor of 1.5 on average, where our limit for passing is 1.35, against the measured resistivities of 14 amorphous alloys of transition metals with Si, Al or N. It was too low for 12 of them, and sevenfold too low for the richest in Si. It also put two of Ti with Si in the wrong order, among three pairs that differ only in composition. All were of two elements, only one had N, and none had Cu, Ru, Rh, Ir, B, C, O or two transition metals."], "members": [{"member": "10.0 at.% N", "note": "In our lab check, glasses with 65% of Si or more came out too low, by up to sevenfold. Its Si atoms have on average 0.1 N within 2.2 Å. So fast a quench keeps much of the melt's chemical order, and a real film may have more such bonds, and another resistivity.", "r²SCAN": 191.0, "PBEsol": 182.0, "LDA": 182.0}, {"member": "25.0 at.% N", "note": "In our lab check, glasses with 65% of Si or more came out too low, by up to sevenfold. Its Si atoms have on average 0.6 N within 2.2 Å. So fast a quench keeps much of the melt's chemical order, and a real film may have more such bonds, and another resistivity.", "r²SCAN": 286.0, "PBEsol": 262.0, "LDA": 262.0}], "agreement": {"margin": 10.0, "all methods": {"on_each_member's_sign": {"agree": 2, "disagree": 0}, "on_each_pair's_order": {"agree": 1, "disagree": 0}}, "PBEsol against r²SCAN": {"on_each_member's_sign": {"agree": 2, "disagree": 0}, "on_each_pair's_order": {"agree": 1, "disagree": 0}, "mean_difference": -16.5, "mean_absolute_difference_as_percent_of_the_mean_size": 6.9, "mean_absolute_difference_in_changes_between_members_as_percent_of_their_mean_size": 15.8}, "LDA against r²SCAN": {"on_each_member's_sign": {"agree": 2, "disagree": 0}, "on_each_pair's_order": {"agree": 1, "disagree": 0}, "mean_difference": -16.5, "mean_absolute_difference_as_percent_of_the_mean_size": 6.9, "mean_absolute_difference_in_changes_between_members_as_percent_of_their_mean_size": 15.8}}}]}